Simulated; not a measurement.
{"formula": "YTi6Sn4", "space_group": "R-3m", "property": "magnetic ordering temperature, exchange couplings and magnons", "method": {"name": "r²SCAN linear response, with a classical Monte Carlo", "program": "The DFT code and UppASD 6.0.2"}, "notes": ["The spins are turned slightly, with all the electrons free to relax, and the energy is mapped on E = −Σ J e·e over pairs of unit vectors, so a positive J favours parallel spins.", "The Curie–Weiss temperature is much rougher than an ordering temperature, and can have the wrong sign where couplings compete.", "A coupling's neighbours are the number of such pairs that an atom of its first site has, on average.", "An element's sites are numbered as they come in the structure.", "The values leave out spin–orbit coupling.", "The remaining notes are on the crystal's structure and ground state.", "r²SCAN can give a metal moments that are too large, or that the real one lacks, and can choose the wrong order."], "caution": "Some of these results are doubtful; see the notes after them.", "structure": {"cell": {"a": 5.808, "c": 22.867}, "sites": [["Y", "3a", 0, 0, 0], ["Ti", "18h", 0.161, 0.839, 0.4379], ["Sn", "6c", 0, 0, 0.1288], ["Sn", "6c", 0, 0, 0.332]], "relaxed_in": "r²SCAN", "starting_structure": "a calculated one from the Open Quantum Materials Database"}, "values": {"curie_temperature_K": 232, "mean_field_temperature_K": 340, "curie_weiss_temperature_K": 340, "model_keeps_the_order": true, "magnon_bandwidth_meV": 290, "mean_spins_with_what_they_induce_μB": {"Ti": 1.09}, "chief_couplings": [{"pair": "Ti–Ti", "distance_Å": 2.81, "neighbours": 2, "J_meV": 18.5}, {"pair": "Ti–Ti", "distance_Å": 3.0, "neighbours": 2, "J_meV": 8.5}, {"pair": "Ti–Ti", "distance_Å": 3.27, "neighbours": 2, "J_meV": 2.2}, {"pair": "Ti–Ti", "distance_Å": 4.44, "neighbours": 2, "J_meV": -5.1}, {"pair": "Ti–Ti", "distance_Å": 4.78, "neighbours": 1, "J_meV": 10.7}, {"pair": "Ti–Ti", "distance_Å": 5.03, "neighbours": 4, "J_meV": 6.2}, {"pair": "Ti–Ti", "distance_Å": 5.59, "neighbours": 4, "J_meV": 3.2}, {"pair": "Ti–Ti", "distance_Å": 5.81, "neighbours": 6, "J_meV": -2.8}]}, "ground_state": {"method": "r²SCAN", "program": "dft", "energy_above_hull_meV_per_atom": 0, "magnetic_order": "ferromagnetic"}, "notes_on_the_results": {"notes": ["In this calculation it is a metal. The moment on Sn1 (0.11 μB) counts as induced, and not as a spin. Induced moments are by Hirshfeld's partitioning.", "All of one atom's couplings add up to: Ti +88.0 meV. The model fades them out between 12 and 24 Å, and each sum is of the faded ones, though the chief couplings are given whole.", "In the model this order is stable against every small turn, so no spiral, canting or other order lies lower.", "Moments this small change their size as they turn, which the model leaves out, so the temperatures may be wrong by a factor of two or more. Couplings that oppose this order cancel 46% of those that favour it. The Monte Carlo's figure is sensitive to errors in that share.", "The magnons are from linear spin-wave theory without anisotropy, and the stiffness D of ħω = Dq² is 230 meV Å², the geometric mean of three principal values that run from 170 to 440. That is an exchange stiffness A of 2.7 pJ/m. But the long waves depend too much on distant couplings for that to be given as a value. The higher magnons would be broadened by the electrons' spin flips. The model holds these small moments at a fixed size, so its magnons may be far off.", "The response is on a k-mesh of 500 points, with a smearing of 0.1 eV.", "A metal's distant couplings converge slowly. In our test on 142 metals of up to 16 atoms, by the force theorem, a k-mesh 1.5 times as fine, with the couplings faded out by 36 Å, changed the mean-field temperature by a median 1%. It changed those stiffnesses and magnon speeds that we would give as values by a median 3%, and one in ten by over 14%, and it reversed the order's stability against small turns in 9 of the metals."]}, "run_times": {"this_property": ["r²SCAN single point (11 atoms, 108 k-points, spin-polarised, light settings): 16 s on 4 vCPUs (AMD EPYC).", "r²SCAN single point with exchange couplings (11 atoms, 500 k-points, spin-polarised): 10 min on 16 vCPUs (Intel Xeon).", "UppASD, classical Heisenberg Monte Carlo temperature scan with the model's ground state and spin waves (6 spins and 4,677 couplings per cell, supercells of some thousands of spins): 6.3 min on 4 vCPUs (AMD EPYC).", "Together these used 3.2 vCPU-hours."]}}